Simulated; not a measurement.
{"formula": "C15H13ClN2O2S", "space_group": "P-1", "property": "refractive index and optical absorption", "method": {"name": "r²SCAN+rVV10 by independent particles, moved to HSE06's gap, without excitons, local fields, phonons or spin–orbit coupling", "program": "dft", "known_error": "In our tests on three crystals of molecules or rare-gas atoms the refractive index was 6 to 9% too high, partly because their relaxed cells are denser than the measured ones."}, "notes": ["Local fields, which are strong in a molecule or a molecular ion, would lower the index most along its bonds, and can halve the birefringence, though they hardly changed a carbonate's.", "The onsets rest on HSE06's gap, which is too narrow in such crystals, and leave out excitons, which lower a real edge and so take back much of that error, or reverse it. In our two tests, that gap lay 0.3 and 0.4 eV above the measured edge of absorption.", "Coordinates of k are in the reciprocal axes of the conventional cell.", "The remaining notes are on the crystal's structure and ground state.", "In a crystal of molecules, the gap in r²SCAN+rVV10 was typically 35 to 45% narrower than by G₀W₀ in our tests."], "values": {"refractive_index_at_long_wavelengths": 1.87, "electronic_permittivity": 3.49, "refractive_index_at_589_nm": 1.95, "refractive_index_at_589_nm_by_polarisation": {"at 43° from b": 1.6, "at 49° from b": 2.06, "at 40° from a": 2.15}, "birefringence_at_long_wavelengths": 0.451, "birefringence_at_589_nm": 0.546, "abbe_number": 12, "onset_of_direct_absorption_at_1_per_μm_eV": 3.23, "onset_above_band_gap_eV": 0.17, "onset_of_direct_absorption_at_10_per_μm_eV": 3.24, "direct_absorption_at_589_nm_per_μm": 0, "efficiency_of_an_ideal_solar_cell_0.5_μm_thick_by_direct_absorption_percent": 2.4}, "structure": {"cell": {"a": 6.081, "b": 9.97, "c": 11.435, "alpha": 93.91, "beta": 93.88, "gamma": 93.91}, "sites": [["C", "2i", 0.0003, 0.3663, 0.3024], ["C", "2i", 0.001, 0.6531, 0.095], ["C", "2i", 0.0222, 0.7863, 0.2815], ["C", "2i", 0.0585, 0.8861, 0.8179], ["C", "2i", 0.0874, 0.3122, 0.7986], ["C", "2i", 0.1236, 0.2, 0.1644], ["C", "2i", 0.1565, 0.3284, 0.2242], ["C", "2i", 0.1807, 0.7197, 0.6788], ["C", "2i", 0.2041, 0.7128, 0.0706], ["C", "2i", 0.2104, 0.8461, 0.7394], ["C", "2i", 0.2246, 0.8461, 0.2544], ["C", "2i", 0.2447, 0.9888, 0.4296], ["C", "2i", 0.318, 0.8081, 0.1502], ["C", "2i", 0.3467, 0.4242, 0.205], ["C", "2i", 0.3877, 0.405, 0.6821], ["H", "2i", 0.0198, 0.4657, 0.3484], ["H", "2i", 0.0503, 0.1862, 0.6378], ["H", "2i", 0.0921, 0.419, 0.9679], ["H", "2i", 0.0786, 0.9844, 0.8653], ["H", "2i", 0.0845, 0.0281, 0.4081], ["H", "2i", 0.2246, 0.9068, 0.4879], ["H", "2i", 0.2762, 0.6839, -0.0108], ["H", "2i", 0.2967, 0.6883, 0.6161], ["H", "2i", 0.3515, 0.9145, 0.7258], ["H", "2i", 0.3561, 0.0698, 0.4729], ["H", "2i", 0.3705, 0.4806, 0.3828], ["H", "2i", 0.3649, 0.4378, 0.8533], ["H", "2i", 0.4776, 0.8549, 0.1334], ["O", "2i", 0.3418, 0.9443, 0.3256], ["O", "2i", 0.4256, 0.4325, 0.1096], ["N", "2i", 0.2894, 0.3823, 0.7807], ["N", "2i", 0.4265, 0.5045, 0.304], ["S", "2i", 0.3069, 0.341, 0.5452], ["Cl", "2i", 0.3107, 0.1398, 0.0699]], "relaxed_in": "r²SCAN+rVV10", "starting_structure": "a measured one from the Crystallography Open Database"}, "ground_state": {"method": "r²SCAN+rVV10", "program": "dft", "energy_above_hull_meV_per_atom": 250, "magnetic_order": "none"}, "notes_on_the_results": {"notes": ["Every transition is moved up by 0.73 eV, which makes the least direct gap 3.23 eV, as in HSE06. The band gap in HSE06 is 3.06 eV, and without phonons nothing is absorbed between the two.", "The transition across r²SCAN+rVV10's least direct gap, at the zone-boundary point k = (0, 0.5, 0), is forbidden or nearly so: its Kane energy 2|p|²/m is under 0.01 eV. The first transition at that point whose mean Kane energy is 1 eV or more lies 1.07 eV higher. But absorption is strong just above that gap, so the transition across the least direct gap doesn't describe the edge.", "The polarisations' onsets lie close together: their spread, from where one reaches 1 per μm to where all do, is 0.07 eV.", "Up to 10 eV, the mean ε₂, smoothed by 0.1 eV, has 5 peaks, of which the lowest in energy and the most prominent are 1.6 at 3.3 eV, 4.0 at 4.5 eV, 3.8 at 5.4 eV and 3.1 at 6.4 eV.", "Sunlight (AM1.5G) offers 1.5 mA/cm² above the band gap of 3.06 eV, of which a film 500 nm thick on a mirror, with no reflection at its front, absorbs 0.9 by direct transitions. With only the radiative loss of a perfect absorber with that gap, a film's efficiency would be 2.4%."]}, "run_times": {"this_property": ["HSE06 single point with band energies (68 atoms, 16 k-points, bands at 4 k-points): 69 s on 32 vCPUs (Intel Xeon).", "r²SCAN+rVV10 single point with independent-particle optics (68 atoms, 32 k-points, 274 bands, k·p interpolation between the k-points): 44 s on 16 vCPUs (AMD EPYC).", "r²SCAN+rVV10 single point with independent-particle optics (68 atoms, 32 k-points, 1 k-point for the optics, 96 empty bands): 31 s on 16 vCPUs (AMD EPYC).", "Together these used 57 vCPU-minutes."]}}